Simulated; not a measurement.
{"material": "amorphous Si₈₁La₁₄Al₅ oxynitride with 19% N", "nominal_atomic_percent": {"Al": 1.82, "La": 5.11, "N": 12.07, "O": 51.43, "Si": 29.57}, "how_its_cells_were_made": "The learned potential PET-MAD-S 1.6 cooled 6 melts of about 100 atoms (starting temperature 3900 to 4500 K) at 87 to 98 K/ps, with its pressure corrected to DFT's, to 45% of their starting temperature, and then to 300 K in a few ps. VASP, in r²SCAN+rVV10 without spin, then relaxed each glass's atoms and volume at 0 K. Springs kept the hot anions from pairing. So fast a quench leaves more disorder than a real glass has, and the composition may really crystallise or unmix.", "cells": 6, "density": {"method": "The volume that VASP's r²SCAN+rVV10 gave after the learned potential's quench.", "known_error": "It was 4% from the measured density (root mean square) in 45 oxide glasses and dense films.", "g_per_cm3": 3.22}, "thermal_conductivity": {"method": "Calculated by the harmonic theory of Allen and Feldman, in r²SCAN+rVV10 without spin, by our plane-wave PAW DFT code. That relaxed each cell's atoms again at its volume, to 0.003 eV/Å, and found its force constants by perturbation theory, at 500 eV and Γ. They were interpolated to 4×4×4 wavevectors, with the long-ranged forces of the Born charges. A mode's diffusivity sums its couplings to the others by the heat flux, and we gave that sum's delta function a Gaussian's standard deviation of 1.4 to 1.6 meV, which is four spacings of the lower half of the modes. The modes have Bose–Einstein statistics, and the structure is frozen at every temperature. Anharmonicity, the long free paths of sound waves, any electrons' heat and a film's interfaces are left out.", "known_error": "It usually reads low, and it failed its check on films. For about 55 bulk oxide glasses at room temperature, it gave a median 0.8 of the measured value, and 0.65 to 1.1 for eight in ten. About a quarter of those were measured as diffusivities, which we multiplied by our own heat capacities. For 19 oxide and nitride films the median was 0.8 too, but that range was 0.5 to 1.6, and it predicted the changes between one laboratory's films no better than assuming none. In–Zn and In–Ga–Zn oxides read 0.45 to 0.75, and no oxide of Hf or Zr could be checked. Other temperatures are nearly unchecked, and the cold values can be much lower still, as Si₃N₄'s was at 100 K.", "numerical_tests": "In tests on three to fourteen oxide cells each, other k-points, a higher cutoff or HSE06 moved the value at 300 K by under 2%. Twice the atoms moved Al₂O₃'s by 2%, and SiO₂'s by −1 ± 8%. VASP's force constants, with our own sum, agreed within 3% in two cells.", "at_300_k_w_per_m_k": 0.845, "its_standard_error_over_the_cells": 0.04, "by_cell_at_300_k_w_per_m_k": {"1": 0.947, "2": 0.825, "3": 0.936, "4": 0.78, "5": 0.698, "6": 0.886}, "thermal_diffusivity_at_300_k_mm2_per_s": 0.443, "by_temperature_w_per_m_k": {"100 K": 0.389, "150 K": 0.56, "200 K": 0.685, "250 K": 0.776, "300 K": 0.845, "400 K": 0.94, "500 K": 0.999, "600 K": 1.04}}, "minimum_thermal_conductivity": {"method": "Cahill and Pohl's formula, for comparison, with the speeds of sound from Voigt's averages of VASP's r²SCAN+rVV10 elastic constants. For those a learned potential proposed how the ions follow a strain.", "known_error": "For about 75 oxides and nitrides, the value at 300 K was a median 1.0 times the measured one, and 0.7 to 1.6 for eight in ten. Such cells' Young's moduli average about a fifth under the measured ones, so the speeds are probably a tenth low.", "longitudinal_and_transverse_speeds_km_per_s": [6.2, 3.51], "at_300_k_w_per_m_k": 1.1, "at_high_temperature_w_per_m_k": 1.3}, "thermodynamics": {"method": "Our harmonic sums over the same r²SCAN+rVV10 modes of our DFT code, at constant volume.", "known_error": "They weren't checked against measurements. They leave out anharmonicity, expansion, the glass transition and the configurational entropy.", "heat_capacity_j_per_g_k": {"100 K": 0.211, "150 K": 0.332, "200 K": 0.434, "250 K": 0.52, "300 K": 0.591, "400 K": 0.698, "500 K": 0.769, "600 K": 0.817}, "vibrational_entropy_at_300_k_j_per_k_and_mole_of_atoms": 14.6, "zero_point_energy_mev_per_atom": 98.8}, "vibrations": {"method": "Our sums over the same harmonic r²SCAN+rVV10 modes and Allen–Feldman diffusivities of our DFT code, with the cells pooled. A participation ratio is 1 where all atoms share a mode's energy equally.", "known_error": "They weren't checked against measurements. In four cells of various glasses, VASP's wavenumbers agreed within about 5 cm⁻¹ (root mean square). So small a cell describes the lowest band poorly, and overstates a localised mode's participation ratio.", "columns": ["per cent of the modes", "their mean diffusivity in mm²/s", "per cent of the conductivity at 300 K", "their mean participation ratio at Γ", "per cent of the infrared intensity at Γ, by the Born charges of every cell"], "by_wavenumber_per_cm": {"0 to 100": [6.1, 0.698, 15.5, 0.16, 0.6], "100 to 200": [12.2, 0.576, 24.8, 0.4, 1.7], "200 to 300": [12.5, 0.498, 20.3, 0.44, 2.2], "300 to 400": [12.8, 0.444, 16.7, 0.47, 5.3], "400 to 500": [11.6, 0.358, 10.7, 0.45, 9.6], "500 to 600": [6.7, 0.278, 4.0, 0.36, 4.3], "600 to 700": [6.2, 0.26, 2.8, 0.3, 4.8], "700 to 800": [7.0, 0.214, 2.1, 0.28, 7.4], "800 to 900": [5.4, 0.124, 0.7, 0.16, 10.6], "900 to 1000": [6.3, 0.149, 0.8, 0.14, 21.8], "1000 to 1100": [7.5, 0.232, 1.1, 0.18, 20.2], "1100 to 1200": [4.6, 0.252, 0.5, 0.14, 9.3], "1200 to 1300": [1.0, 0.139, 0.0, 0.05, 1.3], "1300 to 1400": [0.2, 0.039, 0.0, 0.02, 0.9]}}, "dielectric_response": {"method": "Perturbation theory in r²SCAN+rVV10 by our DFT code, on a shifted 2×2×2 mesh, with the ions' part from the harmonic modes at Γ. One soft mode can dominate that part in a cell, so these are medians over every cell.", "known_error": "These weren't themselves checked against measurements. In 356 oxide cells both constants were a median 2% above those of a method in VASP, whose static constant erred by about 25% against measured oxides. That one was 1.6 to 1.8 times too high for five of nine films with much La or Zr, and only 0.4 to 0.6 of the four highest measured constants, those of Nb₂O₅, SrTa₂O₆, LaLuO₃ and a bismuth borate.", "electronic_dielectric_constant": 2.89, "static_dielectric_constant": 7.59, "mean_born_charges_e": {"Al": 2.75, "La": 3.9, "N": -2.16, "O": -1.85, "Si": 3.24}}, "run_times": ["r²SCAN+rVV10 relaxation, perturbation theory with a field and Allen–Feldman sums in our DFT code, 6 runs (96 to 104 atoms): 369 to 496 s each on 16 vCPUs (AMD EPYC)."]}